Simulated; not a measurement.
{"formula": "MoSe2", "space_group": "P6_3/mmc", "property": "point defect", "of": {"defect": "Br on Se's site"}, "method": {"name": "r²SCAN+rVV10 supercell at one k-point, searched from several starting structures in PBEsol, corrected for its size, and set against HSE06's band edges", "program": "VASP 6.6.1, with our DFT code for the band edges and the permittivity, and pydefect 0.10.1 for the correction", "known_error": "Twenty donors' levels were 0.15 eV from measured ones on average, but the seven deeper than 0.1 eV were 0.4 off and the worst 1.4; formation energies were 0.5 eV off for Schottky and Frenkel pairs, nearly all in halides, and a like calculation of neutral oxygen vacancies was 0.8 eV off."}, "notes": ["Charges from +1 to −1 were calculated, in a supercell of 54 atoms whose images lie 9.9 Å apart. There, at one mean-value k-point, away from Γ, VASP relaxed nine defect structures with PBEsol, and then, with r²SCAN+rVV10, the best at each charge that the defect held. A relaxation stops, often at its first step in the second functional, once it is predicted to gain under 4 meV more in the first or 8 meV in the second, and that gain is counted. One that runs out of steps may have up to 50 meV left. The size correction (after Kumagai and Oba) uses a static permittivity of 6.5 to 16.3 by axis.", "Br₂ is taken as no richer than at 1000 K and 1 bar, and all else is at 0 K.", "The remaining notes are on the crystal's structure and ground state.", "A real form can lie above another if it is made at high pressure or temperature. DFT can also misrank two forms, as r²SCAN puts rutile above anatase, and hcp Co above bcc."], "caution": "Some of these results are doubtful; see the notes after them.", "values": {"host_band_gap_eV": 1.48, "stable_charges": [1, 0, -1], "transition_levels": [{"charges": "+1/0", "above_valence_band_eV": 0.96, "below_conduction_band_eV": 0.51}, {"charges": "0/-1", "above_valence_band_eV": 1.36, "below_conduction_band_eV": 0.11}], "formation_energy_with_fermi_level_at_valence_band_top_eV": {"+1": 0.47, "0": 1.43, "-1": 2.8}, "formation_energy_with_fermi_level_in_mid_gap_eV": 1.21, "growth_for_these_energies": {"favours_the_defect": "most", "chemical_potentials_from_elements_at_0_K_eV": {"Br": -1.08, "Se": -1.04}, "in_equilibrium_with": ["solid MoBr₂ from the Materials Project"]}, "unpaired_electrons": {"+1": 0, "0": 1, "-1": 2}, "capture_of_a_carrier": {"charge_before": 0, "captures": "hole", "zero_phonon_line_eV": 0.96, "relaxation_energy_eV": 0.11, "mean_phonon_energy_meV": 26, "huang_rhys_factor": 4.2, "classical_barrier_to_nonradiative_capture_eV": 1.64, "emission_peak_if_radiative_eV": 0.85, "emission_width_at_300_K_eV": 0.19}}, "structure": {"cell": {"a": 3.309, "c": 13.224}, "sites": [["Mo", "2b", 0, 0, 0.25], ["Se", "4f", "1/3", "2/3", 0.1248]], "relaxed_in": "r²SCAN+rVV10", "starting_structure": "a calculated one from the Materials Project"}, "ground_state": {"method": "r²SCAN+rVV10", "program": "our DFT code", "energy_above_hull_meV_per_atom": 6, "magnetic_order": "none"}, "notes_on_the_results": {"notes": ["The perfect crystal gains by a distortion that a defect or a carrier set off in another calculation, so it is probably unstable at 0 K, and these numbers are for the undistorted form.", "Aligned by the mean electrostatic potential, HSE06's valence-band top lies 0.22 eV below r²SCAN+rVV10's, and its conduction-band bottom 0.20 eV above r²SCAN+rVV10's, whose gap is 1.05 eV with the supercell's settings. Unless it is said below, a deep level stays put while those edges move, so its depth changes by that edge's shift.", "At a charge of +1, it has 3 Mo at 2.57 Å, where Se had 3 Mo at 2.53 Å. At a charge of 0, with one unpaired electron and 51% of the atoms' spin on one Mo, it has 3 Mo at 2.61 to 2.74 Å, where Se had 3 Mo at 2.53 Å. At a charge of −1, with two unpaired electrons and 75% of the atoms' spin on three Mo, it has 3 Mo at 2.67 to 2.72 Å, where Se had 3 Mo at 2.53 Å.", "At a charge of 0 the defect can capture a hole from the valence-band top, which frees 0.96 eV. The atoms then move, by 1.6 amu^½ Å in mass-weighted distance, and give 0.11 eV to phonons, so the emission peaks at 0.85 eV. By the forces that set off that motion, the phonons' mean energy is 26 meV, and so the Huang–Rhys factor is 4.2. That makes the band 0.13 eV wide at half its height in the cold, and 0.19 eV at 300 K. The two states' parabolas cross 1.6 eV up, which is the classical barrier to capture without light. Any error in HSE06's gap passes into these energies. Stiff modes rule the phonons' mean energy, so the Huang–Rhys factor is a lower bound. In our tests in GaN, this method's emission peaks were 0.15 to 0.9 eV too low.", "The level (0/−1) lies inside r²SCAN's own conduction band, and would leave the gap if it moved with that edge to HSE06's. The level (0/−1) lies so near the conduction-band bottom that the charge −1 may not be stable. Each charge's spin was chosen in PBEsol, at a k-point that splits degenerate levels, so a higher one may be the true one. Only the nearest neighbours are listed, so longer bonds may be left out.", "The remaining notes are on the crystal's structure and ground state.", "The crystal lies 6 meV per atom above another structure of this formula, one from the Materials Project in space group R3m.", "At its size, the gap in r²SCAN+rVV10 is typically 20 to 40% too narrow, by our tests, and can be under half the real one."]}, "run_times": {"this_property": ["Our DFT code, r²SCAN single point, 2 runs (6 atoms): 4 s (98 k-points) and 5 s (363 k-points) on 4 vCPUs (Intel Xeon).", "Our DFT code, r²SCAN single point with band energies, 4 runs (6 atoms): from 3 s (98 k-points, bands at 22 k-points) to 7 s (98 k-points, bands at 70 k-points) on 4 vCPUs, summing to 19 s.", "Our DFT code, HSE06 single point with band energies (6 atoms, 128 k-points, bands at 3 k-points): 32 s on 16 vCPUs (AMD EPYC).", "Our DFT code, r²SCAN DFPT Γ-point phonons, permittivity and Born charges with their ground state (6 atoms, 128 k-points, 128-point k-mesh for the density and further k-points of its own for the field's response): 53 s on 4 vCPUs (AMD EPYC).", "pydefect, finite-size charge corrections, 15 runs: 2 to 3 s each on 4 vCPUs, summing to 34 s.", "Its runs, timed or not, include those on the perfect crystal, and any on an element, but not those behind its hull of competing phases."]}}